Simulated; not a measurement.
{"film": "amorphous In–Ga–Zn oxide (In:Ga:Zn = 3:2:1)", "defect": "an oxygen vacancy", "series": "Oxygen vacancies in amorphous In–Ga–Zn oxide (In:Ga:Zn = 3:2:1), from site to site", "method": "Plane-wave PAW DFT in our DFT code, at the one k-point (¼, ¼, ¼) and at the film's own fixed lattice. r²SCAN found the structures, with the middle of a smooth cutoff at 330 eV in the searches and then at 540 eV. HSE06, DD-PBE0 and HISS are single points at those structures, at 510 eV. DD-PBE0 has 1/ε∞ = 0.267 of exact exchange, by the film's calculated ε∞, and HISS is a double range-separated hybrid. An even number of electrons was relaxed without spin, and then tested for a lower magnetic state in r²SCAN, but in the hybrids only at saddles with a narrow gap. \"HSE06, relaxed\" is no single point, but has each structure converged again in HSE06. At each charge DFT relaxed starting structures about the site, and for a full shell that stayed there a learned potential proposed more. The lowest form at the site was taken, which needn't be the lowest in the cell. Where hops were searched, it then settled, step by step, into any lower minimum that it reaches with its electrons kept, either over less than 0.2 eV or, if that minimum is no hop away, by a way no higher than its lowest hop. Values are for the settled form unless they say otherwise. A vacancy lies at that O site of the perfect film which is left over when all O are matched to those by the least movement, so it can move while trapped electrons stay on some of the same metals. An ionised one often settles at another site, and its main level then includes that move. Annealing, which wasn't done, would let an ionised one find lower sites and the glass close up further about it, and so raise its levels. A formation energy has the Fermi level at the conduction edge, counts O from ½O₂ and H from ½H₂ at rest, and has Kumagai and Oba's correction for a charge's images. A level (q/q′) is the Fermi level at which those charges tie. Levels are counted from the same method's conduction edge in the perfect cell, with its atoms at rest, so a negative one is in the gap and a positive one in the band. That edge is at Γ, from a 2×2×2 mesh. Electrons that spread over more than a quarter of the atoms are the band's, and give no value. Atoms' shares and charges, lengths and harmonic wavenumbers are r²SCAN's. A free energy adds the ideal gas and three modes for each atom that comes or goes, and no other change in the film's vibrations or edges. To see whether the glass itself had relaxed, each full shell's form was undone, with any missing O put back in the best of up to 25 holes. A form one hop away wasn't, and may include such a gain. It's the end of one of the lowest few hops, and others may end lower. In, Ga and Zn count as bonded to O within 2.65, 2.35 and 2.5 Å, and to H within 2.45, 2.2 and 2.25. A bond to O is broken or made if it passes that by 0.15 Å on both sides. Coordinates are in Å from the O, the vacant site, the H or the middle of two H.", "film's_making": "The film is modelled by 8 cubic, periodic and stoichiometric cells of 174 atoms, with no surface and no hydrogen of their own. A learned potential cooled each from a melt, at 10 K/ps from 1,900 to 700 K, at no pressure. r²SCAN relaxed the cells to zero pressure, though a cube keeps a shear stress of about 1 GPa, and aged them: it put a vacancy (neutral, and +2) or a proton at each O, or a hydride beside each metal atom, relaxed, undid that and relaxed again, and kept any form that was over 0.04 eV lower with no O–O or metal–metal bond. A wider search can still find lower ones. A sputtered or ALD film isn't made so, and its structure may differ.", "known_errors": "At 34 sites r²SCAN's search was repeated with twice the effort and another seed. Of their 60 forms, 49 kept their energy within 0.05 eV. Seven came out lower, by up to 0.4 eV (about 30% of r²SCAN's gap), and four higher, by up to 0.75. Forms in five compositions were relaxed again in cells eight times as large, in r²SCAN at the lower cutoff and with no new search. Some bare vacancies then gave their electrons to the band, and fell by 0.4 to 1.5 eV (30% of r²SCAN's gap or more), so the small cell can hold forms that a film wouldn't. They were all three neutral ones whose filled level lay within 0.3 eV of the conduction edge, three of 13 from there to 0.7, and seven of nine at +1 within 0.6, but none of 13 deeper forms. With electrons kept at the defect, 39 levels moved by 0.05 eV (root mean square; 4% of that gap), and 81 formation energies by 0.06, but 20 others, in which more than five atoms move over 0.5 Å, by 0.18 (15%). At the same structures, 16 r²SCAN levels differed in VASP by 0.04 eV, and 40 formation energies by 0.07 (root mean squares; 3 and 5% of the gap). From each method's conduction edge, 29 levels lay on average 0.57 eV higher in r²SCAN than in the RPA with G₀W₀'s edge, and 0.40 higher in HSE06 (19 and 14% of G₀W₀'s gap). DD-PBE0's and HISS's differed from the RPA's by 2 and 5% of it (root mean squares), though their gaps are 17% wider. Where the ionised vacancy barely stays at its site, how far it settles depends on the search. ", "lab_check": "We found no measured thermodynamic level or formation energy of this defect in an amorphous film, so those and their trends with composition are unchecked. In crystalline ZnO, each method makes the vacancy deep, with no stable +1 charge, as is observed. Its filled level's depth there was 32% (1.0 eV) less than its absorption peak's energy in HSE06, which misses our bar of 0.8 eV, and 9 to 11% less in DD-PBE0 and HISS. With no bar set, 53 neutral vacancies' filled levels in amorphous InGaZnO₄ were compared with the mean optical depths of states in two sorts of transistor, which were put down to vacancies only by comparison with DFT. On average HSE06's were 17 and 31% too shallow, DD-PBE0's 36 and 13% too deep, and HISS's within 15%. HSE06's gap of amorphous InGaZnO₄ is 21% under measured ones, and DD-PBE0's and HISS's are 8 to 9% over.", "cell": {"atoms": "In36 Ga24 Zn12 O102", "side_Å": 13.07, "film's_density_g/cm³": 6.15}, "site": "cell 1, site 159 (In2Ga2), an O that was chosen at random, apart from its cell's others", "that_O_in_the_perfect_film": {"its_metals_(and_how_many_O_each_has)": "Ga at 1.98 Å (5 O), Ga at 2.11 Å (5 O), In at 2.12 Å (5 O), In at 2.19 Å (6 O)", "Bader_charge_e": -1.3, "electron's_potential_energy_over_the_mean_at_O_eV": -0.21, "atoms_within_3.5_Å_xyz": "O 0.00 0.00 0.00; Ga 1.60 1.09 0.45; Ga 0.80 -1.53 1.22; In -0.34 -1.03 -1.82; In -1.32 1.70 -0.39; O 1.64 -0.02 2.04; O 0.22 -2.64 -0.25; O 0.52 2.59 0.55; O 2.34 0.62 -1.27; O -1.14 0.95 -2.49; O -0.70 -1.88 2.22; O -2.62 -1.57 -0.55; In -1.74 -2.93 0.71"}, "cell's_gap_eV": {"r²SCAN": 1.32, "HSE06": 2.41, "DD-PBE0": 3.26, "HISS": 3.31, "HSE06, relaxed": 2.5}, "calculated_static_permittivity_in_the_correction": 14.0, "charges": [{"charge": "+2", "starting_structures": "19, of which 1 went to another place or bonding", "has_settled_at_another_O_site": {"its_metals_(and_how_many_O_each_has)": "In at 2.23 Å (5 O), In at 2.24 Å (6 O), In at 2.28 Å (6 O), In at 2.33 Å (5 O)", "Bader_charge_e": -1.3, "electron's_potential_energy_over_the_mean_at_O_eV": 0.45}, "from_the_chosen_site_Å": 2.9, "film's_change": {"furthest_move": "O by 2.57 Å", "move_over_0.5_Å": "2 O", "bonds_broken": "3 In–O and 1 Zn–O", "bonds_made": "1 Ga–O"}, "atoms_within_3.5_Å_xyz": "In -0.22 0.82 2.23; O -1.99 0.16 1.37; O -1.28 1.70 -1.37; O 1.05 -0.82 2.19; In -2.48 0.18 -0.73; In 0.87 -2.34 0.81; In 0.49 2.52 -0.90; O -0.07 2.60 1.10; O 2.05 -2.31 -0.93; O -0.37 -3.16 -0.59; O 2.32 2.32 0.00", "formation_energy_eV": {"r²SCAN": 2.73, "HSE06": 2.64, "DD-PBE0": 3.36, "HISS": 3.3, "HSE06, relaxed": 2.74}, "of_which_the_images'_correction_in_r²SCAN_eV": 0.38, "a_lower_form_one_hop_away": {"hop": "the vacancy moves", "barrier_in_r²SCAN_eV": 0.23, "formation_energy_eV": {"r²SCAN": 2.45, "HSE06": 2.48, "DD-PBE0": 3.24, "HISS": 3.42, "HSE06, relaxed": 2.59}}, "formation_energy_at_the_chosen_site,_before_it_settles_eV": {"r²SCAN": 3.42, "HSE06": 3.5, "DD-PBE0": 4.25, "HISS": 4.38}}, {"charge": "+1", "starting_structures": "4, of which 4 gave electrons to the conduction band", "no_form": "r²SCAN found none here, and the hybrids weren't tried."}, {"charge": "0", "starting_structures": "35", "trapped_electrons": {"of_the_highest_filled_level": "In with 5 O has 17% (and gains 0.58 e), In with 4 O has 15% (and gains 0.51 e)", "closest_of_those_metals": "In–In at 2.87 Å, against 3.23 in the perfect film"}, "film's_change": {"furthest_move": "O by 0.61 Å", "move_over_0.5_Å": "2 O", "bonds_broken": "1 In–O and 1 Ga–O"}, "atoms_within_3.5_Å_xyz": "In -1.30 1.55 -0.44; In -0.48 -0.80 -1.86; Ga 1.75 1.14 0.40; O 1.61 -0.15 1.69; Ga 0.92 -1.80 1.29; O 0.54 2.49 0.52; O 0.25 -2.64 -0.22; O 2.31 0.60 -1.29; O -0.70 -1.80 2.16; O -2.74 -1.66 -0.56; O -1.26 1.02 -2.98; In -1.74 -2.93 0.68", "trapped_electrons'_Kohn–Sham_level_eV": {"r²SCAN": -0.5, "HSE06": -1.06, "DD-PBE0": -1.83, "HISS": -1.56, "HSE06, relaxed": -1.34}, "formation_energy_eV": {"r²SCAN": 3.62, "HSE06": 3.38, "DD-PBE0": 3.42, "HISS": 3.76, "HSE06, relaxed": 3.37}}], "level_(+2/0)_from_the_conduction_edge_eV": {"r²SCAN": 0.44, "HSE06": 0.37, "DD-PBE0": 0.03, "HISS": 0.23, "HSE06, relaxed": 0.32}, "that_level_with_the_lower_forms_one_hop_away_eV": {"r²SCAN": 0.58, "HSE06": 0.45, "DD-PBE0": 0.09, "HISS": 0.17, "HSE06, relaxed": 0.39}, "stable_charge_at_the_conduction_edge,_before_any_hop": {"r²SCAN": "+2", "HSE06": "+2", "DD-PBE0": "+2", "HISS": "+2", "HSE06, relaxed": "+2"}, "those_methods_agree_on_it": true, "levels_with_every_charge_at_the_chosen_site_eV": {"(+2/0)": {"r²SCAN": 0.1, "HSE06": -0.06, "DD-PBE0": -0.41, "HISS": -0.31}}, "note_on_the_runs": "A run of rough relaxations has up to four, with the time of all and the steps of the longest.", "run_times": ["rough r²SCAN relaxations of a search, in our DFT code, 21 runs (173 to 174 atoms): 53 to 561 s each on 8 vCPUs (AMD EPYC, Intel Xeon).", "relaxations with a learned potential, and not DFT, 2 runs (173 atoms): 7 to 13 s each on one shared H100.", "r²SCAN relaxation and single point, in our DFT code, 3 runs (173 atoms): 154 to 179 s each on 8 vCPUs (AMD EPYC).", "single points in HSE06, DD-PBE0, HISS, with the search for lower states, in our DFT code, 4 runs (173 to 174 atoms): 38 to 42 s each on one H200.", "HSE06 relaxation and single point, in our DFT code, 4 runs (173 to 174 atoms): 20 to 31 s each on one H200.", "rough r²SCAN relaxations of a search, in our DFT code (173 atoms): 292 s on 4 vCPUs (AMD EPYC).", "the molecule O₂ in each method, in our DFT code (2 atoms): 291 s on 8 vCPUs (AMD EPYC).", "r²SCAN force constants by finite differences, in our DFT code (174 atoms): 267 s on 8 vCPUs (AMD EPYC).", "rough r²SCAN relaxations of a search, in our DFT code (174 atoms): 8 s on one H200.", "r²SCAN relaxation and single point, in our DFT code (174 atoms): 12 s on one H200.", "single points in r²SCAN, HSE06, DD-PBE0, HISS, with the search for lower states, in our DFT code (174 atoms): 121 s on one H200.", "single points in HSE06, with the search for lower states, in our DFT code (174 atoms): 51 s on one H200."]}